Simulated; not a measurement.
{"formula": "HfZrRh", "space_group": "P4/nmm", "property": "electric field gradients and quadrupole couplings", "method": {"name": "r²SCAN", "program": "dft", "known_error": "In our tests on 74 crystals, 83 quadrupole couplings of various elements lay typically 10% from the measured ones, and within 25% four times in five, though small ones can be far off."}, "notes": ["The gradients are for atoms at rest. Vzz is the tensor's principal value of largest size. A coupling is the size of eQVzz/h, for the isotope's tabulated quadrupole moment Q (Stone, IAEA, INDC(NDS)-0833, 2021).", "Spin–orbit coupling is left out, which can move the gradients at and beside Hf. In our tests it moved some heavy elements' by next to nothing, and Bi's in Bi₂Se₃ by over half."], "caution": "Some of these results are doubtful; see the notes after them.", "structure": {"origin_choice": 2, "cell": {"a": 3.274, "c": 10.589}, "sites": [["Hf", "2c", 0.25, 0.25, 0.0938], ["Zr", "2c", 0.25, 0.25, 0.4034], ["Rh", "2c", 0.25, 0.25, 0.7533]], "relaxed_in": "r²SCAN", "starting_structure": "a calculated one from the Open Quantum Materials Database"}, "values": {"sites": {"Hf": {"Vzz_1e21_V_per_m2": 8.45, "asymmetry": 0.0, "Vzz_axis": "along c", "isotope": "177Hf", "quadrupole_coupling_size_MHz": 688, "highest_NQR_line_MHz": 147}, "Zr": {"Vzz_1e21_V_per_m2": 2.76, "asymmetry": 0.0, "isotope": "91Zr", "quadrupole_coupling_size_MHz": 11.7, "highest_NQR_line_MHz": 3.52}, "Rh": {"Vzz_1e21_V_per_m2": -2.0, "asymmetry": 0.0}}}, "ground_state": {"method": "r²SCAN", "program": "dft", "energy_above_hull_meV_per_atom": 17, "magnetic_order": "none"}, "notes_on_the_results": {"notes": ["At Zr and Rh, a coarser mesh of k-points may change the gradient by up to a quarter, or by 0.04 × 10²¹ V/m² where it is small.", "The remaining notes are on the crystal's structure and ground state.", "Another structure of this formula, one built by analogy with a form of HfZrIr, in space group Pnma, lies 12 meV per atom below the crystal."]}, "run_times": {"this_property": ["r²SCAN single point with electric field gradients (6 atoms, 3,380 k-points): 16 s on 16 vCPUs (Intel Xeon).", "r²SCAN single point with electric field gradients (6 atoms, 1,568 k-points): 22 s on 4 vCPUs (Intel Xeon).", "Together these used 5.7 vCPU-minutes."]}}